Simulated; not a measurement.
{"material": "amorphous Ta₀.₉Ga₀.₁O₂.₄ on monolayer WSe₂", "family": "amorphous insulators on monolayer channels", "design": {"channel": "WSe2", "host": "Ta", "guest": "Ga", "share": 0.1, "nitrogen": 0}, "what": "one periodic stack of amorphous Ta₀.₉Ga₀.₁O₂.₄ and monolayer WSe₂, with two interfaces", "formula": "Ga3Ta31W12H8O86Se24", "method": "A stack is periodic, with one perfect trigonal prismatic sheet of 12 formula units between the two faces of a film of the insulator. The film was melted and quenched alone by the learned potential PET-MAD, with every mass set to 25 u, and four hydrogens on each face, which extra anions balance (two H₂O in an oxide). Restraints kept it within 21 Å, the anions apart, and each hydrogen on an anion near its face. That potential, with D3's dispersion, laid the sheet on the film and set the stack's height. Then r²SCAN+rVV10 relaxed its atoms for up to about eight steps at Γ, and r²SCAN at one other k-point lined up the sheet and the film's middle by the potentials at their atoms. The insulator's edges are medians over 6 cells of the glass alone, which PET-MAD quenched and r²SCAN relaxed. They are from PBE0 with 1/ε∞ of exact exchange, in one snapshot of PET-MAD's zero-point and 300 K vibrations. The sheet is cut from the 2H crystal, as r²SCAN+rVV10 relaxes that. Its edges are the free sheet's in HSE06, each moved as spin–orbit coupling moves r²SCAN's. The code is our DFT code, but for the crystal, the spin–orbit shifts and the glass's ε∞, which are VASP's.", "check_against_measurements": {"summary": "This method failed its check, against 20 barriers for holes by photoemission on MoS₂ and WS₂ of one or more layers. A change of insulator was 1.31 eV off (root mean square), where 0.5 was allowed and predicting no change gives 1.28. The values were 1.0 eV off, and the worst, one each of TiO₂ and ZnO, 2.5 eV. Three changes of channel on silica were 0.95 eV off, against 0.57. Six conduction edges by internal photoemission were from 0.4 eV too low to 1.4 eV too high. These figures are from before hydrogen was tethered to the anions in the melt. The channel's gap, which the barrier for electrons subtracts, is unchecked, as are the density, the permittivity and the bonds.", "properties": {}}, "caveats": ["The barriers rest on the dipoles of the film's faces, which the potential and the assumed amount of hydrogen set, and the standard errors leave that out. The potential feels no long-range field, and nothing keeps a film unpolarised. So a stack's barriers are for the film's middle, between faces whose own can differ by 2 eV. An insulator that is grown on a sheet may meet it quite differently, and its screening of the sheet's gap isn't included.", "A stack has a gap if r²SCAN gives it over 0.3 eV at its one k-point. The others are averaged in, and the mean is unsound if they are the majority.", "By our own rule, a cell is partly crystallised if its cations' strongest Bragg peak is over half a perfect crystal's. Glassy ones have 0.15 to 0.4 of it, and some lie between.", "The hybrid's gaps of these glasses can miss those of real films by about 2 eV either way. Silica's is 9.9 eV against a measured 8.9 (Afanas'ev and Stesmans, 2000).", "The quick quench leaves defects in some films, such as molecules of water, or silicon with under four anions."], "this_stack": {"electron_barrier_ev": 0.46, "hole_barrier_ev": 3.433, "r2scan_gap_at_one_k_point_ev": 2.017}, "mean_of_all_stacks": {"electron_barrier_ev": 0.244, "hole_barrier_ev": 3.649, "percent_with_a_gap": 100.0}, "partly_crystallised": false, "strongest_bragg_peak_of_the_cations": 0.273, "closest_pair_across_without_hydrogen": {"atoms": "Se–O", "angstrom": 3.13}, "hydrogens_on_no_anion": 0, "oxygens_with_two_or_more_hydrogens": 0, "quench_ps": 13.8, "structure_from_learned_potential": {"lattice_angstrom": [[11.424, 0.0, 0.0], [-5.712, 9.894, 0.0], [0.0, 0.0, 28.971]], "sites_fractional": [["W", 0.1649, 0.6592, 0.0614], ["Se", 0.8316, 0.3259, 0.0037], ["Se", 0.832, 0.326, 0.1186], ["W", 0.3329, 0.993, 0.0619], ["Se", 0.9985, 0.66, 0.0041], ["Se", 0.9983, 0.6588, 0.119], ["W", 0.1659, 0.1594, 0.0617], ["Se", 0.831, 0.825, 0.0049], ["Se", 0.8314, 0.8258, 0.1193], ["W", 0.3325, 0.4936, 0.061], ["Se", 0.9987, 0.1578, 0.0045], ["Se", 0.9972, 0.1593, 0.118], ["W", 0.4983, 0.8261, 0.0614], ["Se", 0.165, 0.4927, 0.0037], ["Se", 0.1649, 0.492, 0.1184], ["W", 0.4998, 0.3263, 0.061], ["Se", 0.1658, 0.9925, 0.0049], ["Se", 0.1653, 0.9928, 0.1192], ["W", 0.6644, 0.6589, 0.0618], ["Se", 0.3319, 0.3256, 0.0039], ["Se", 0.3339, 0.3277, 0.1179], ["W", 0.8303, 0.9915, 0.0616], ["Se", 0.4992, 0.66, 0.0038], ["Se", 0.4979, 0.6594, 0.119], ["W", 0.6647, 0.1593, 0.0613], ["Se", 0.3318, 0.8263, 0.004], ["Se", 0.3314, 0.8254, 0.119], ["W", 0.8317, 0.4927, 0.0613], ["Se", 0.4983, 0.1587, 0.0037], ["Se", 0.4992, 0.1602, 0.119], ["W", 0.9982, 0.8255, 0.062], ["Se", 0.666, 0.4936, 0.0037], ["Se", 0.6653, 0.4925, 0.1189], ["W", 0.9981, 0.3261, 0.061], ["Se", 0.6652, 0.9925, 0.0038], ["Se", 0.6645, 0.9928, 0.1189], ["Ta", 0.1212, 0.132, 0.565], ["O", 0.1524, 0.4024, 0.4251], ["O", 0.9343, 0.6687, 0.8551], ["Ta", 0.0351, 0.974, 0.7433], ["Ta", 0.3789, 0.0969, 0.7141], ["O", 0.9753, 0.8689, 0.2486], ["Ta", 0.8563, 0.1722, 0.6217], ["Ta", 0.0931, 0.2241, 0.4524], ["O", 0.6635, 0.7724, 0.2791], ["O", 0.9105, 0.8454, 0.3401], ["Ta", 0.0269, 0.2377, 0.7198], ["O", 0.0376, 0.3061, 0.6582], ["Ta", 0.7153, 0.1938, 0.7643], ["O", 0.6328, 0.5976, 0.3459], ["O", 0.045, 0.5362, 0.4908], ["O", 0.7817, 0.1701, 0.8224], ["Ta", 0.3789, 0.1143, 0.593], ["O", 0.5054, 0.8042, 0.6795], ["O", 0.2831, 0.6504, 0.748], ["O", 0.9927, 0.3223, 0.3472], ["O", 0.7754, 0.9901, 0.3355], ["O", 0.3983, 0.3473, 0.2903], ["O", 0.7171, 0.7274, 0.8512], ["O", 0.7682, 0.2573, 0.4884], ["O", 0.4692, 0.2642, 0.36], ["O", 0.0764, 0.1116, 0.6971], ["O", 0.8251, 0.5649, 0.6571], ["O", 0.8043, 0.0533, 0.6747], ["O", 0.3619, 0.5874, 0.8332], ["O", 0.0717, 0.097, 0.5033], ["O", 0.3361, 0.4657, 0.3636], ["O", 0.0865, 0.5606, 0.8179], ["O", 0.585, 0.5137, 0.7021], ["O", 0.5133, 0.4478, 0.4295], ["O", 0.4237, 0.4775, 0.5163], ["Ta", 0.3523, 0.0702, 0.3784], ["O", 0.2072, 0.3058, 0.5898], ["O", 0.0038, 0.8201, 0.7044], ["O", 0.9385, 0.2275, 0.9037], ["O", 0.5795, 0.7392, 0.7596], ["O", 0.5809, 0.3211, 0.4971], ["O", 0.17, 0.3871, 0.7438], ["O", 0.3554, 0.6692, 0.468], ["O", 0.7022, 0.7437, 0.665], ["O", 0.1531, 0.6097, 0.3918], ["O", 0.313, 0.8972, 0.7054], ["O", 0.3366, 0.2068, 0.5398], ["O", 0.2252, 0.0799, 0.2674], ["Ga", 0.1788, 0.5665, 0.4501], ["O", 0.9548, 0.0948, 0.5921], ["O", 0.5344, 0.5034, 0.8061], ["O", 0.5413, 0.6737, 0.5879], ["O", 0.2019, 0.6133, 0.6505], ["O", 0.6702, 0.0017, 0.7538], ["O", 0.0079, 0.8946, 0.8035], ["O", 0.8264, 0.4481, 0.5594], ["Ta", 0.428, 0.3392, 0.4865], ["Ta", 0.6824, 0.8887, 0.7118], ["O", 0.2704, 0.2467, 0.448], ["Ta", 0.269, 0.786, 0.3544], ["O", 0.4784, 0.0695, 0.5351], ["O", 0.3514, 0.496, 0.6489], ["Ta", 0.0836, 0.9387, 0.3038], ["Ta", 0.7341, 0.8084, 0.3413], ["O", 0.3985, 0.9705, 0.6153], ["O", 0.8782, 0.2745, 0.7342], ["O", 0.5636, 0.2523, 0.5999], ["Ta", 0.1714, 0.469, 0.3499], ["O", 0.4373, 0.8118, 0.5486], ["Ta", 0.4846, 0.4383, 0.3662], ["O", 0.9958, 0.8738, 0.9154], ["O", 0.2559, 0.5488, 0.5606], ["O", 0.191, 0.0546, 0.3591], ["Ta", 0.5757, 0.152, 0.4818], ["O", 0.1042, 0.3289, 0.8308], ["Ta", 0.3205, 0.7416, 0.6935], ["Ta", 0.7315, 0.4086, 0.6135], ["O", 0.9785, 0.1129, 0.7746], ["Ta", 0.8193, 0.6864, 0.7001], ["Ta", 0.5413, 0.5784, 0.6408], ["O", 0.1428, 0.8162, 0.3151], ["O", 0.56, 0.839, 0.8509], ["O", 0.4477, 0.1315, 0.4377], ["O", 0.9887, 0.3521, 0.5813], ["O", 0.7864, 0.5964, 0.7555], ["O", 0.8287, 0.8651, 0.7336], ["O", 0.9815, 0.1179, 0.4069], ["O", 0.1666, 0.239, 0.2075], ["Ta", 0.1867, 0.4535, 0.6139], ["Ta", 0.9079, 0.8161, 0.8566], ["O", 0.7022, 0.0691, 0.5866], ["Ta", 0.5949, 0.4366, 0.7602], ["O", 0.2305, 0.6283, 0.3144], ["O", 0.603, 0.4833, 0.6091], ["O", 0.5824, 0.9928, 0.4557], ["Ta", 0.4468, 0.6607, 0.5317], ["Ga", 0.9357, 0.141, 0.3473], ["O", 0.6843, 0.3373, 0.7808], ["O", 0.7909, 0.2973, 0.641], ["O", 0.1885, 0.3871, 0.2906], ["Ta", 0.1963, 0.5045, 0.7996], ["O", 0.3594, 0.1575, 0.6571], ["O", 0.593, 0.7558, 0.4907], ["Ta", 0.5523, 0.6868, 0.82], ["O", 0.4418, 0.269, 0.7453], ["O", 0.4257, 0.7884, 0.3833], ["O", 0.9119, 0.0004, 0.8613], ["O", 0.2211, 0.0348, 0.751], ["O", 0.0441, 0.1154, 0.3043], ["Ta", 0.9389, 0.1657, 0.842], ["O", 0.6613, 0.8032, 0.4023], ["O", 0.2493, 0.883, 0.4046], ["O", 0.0077, 0.2806, 0.4973], ["Ta", 0.5304, 0.8153, 0.4373], ["Ta", 0.9291, 0.3791, 0.5209], ["O", 0.5557, 0.1263, 0.725], ["Ga", 0.5232, 0.9669, 0.5772], ["Ta", 0.204, 0.2415, 0.2714], ["O", 0.1769, 0.0201, 0.5929], ["O", 0.402, 0.9816, 0.3358], ["H", 0.6619, 0.8461, 0.2637], ["H", 0.1551, 0.1587, 0.1922], ["H", 0.4372, 0.2892, 0.2887], ["H", 0.8783, 0.8129, 0.2482], ["H", 0.4838, 0.849, 0.8584], ["H", 0.9854, 0.323, 0.9099], ["H", 0.9821, 0.6247, 0.8419], ["H", 0.0059, 0.9594, 0.9246]]}, "structure_after_r2scan": {"lattice_angstrom": [[11.424, 0.0, 0.0], [-5.712, 9.894, 0.0], [0.0, 0.0, 28.971]], "sites_fractional": [["W", 0.1783, 0.6884, 0.0601], ["Se", 0.8458, 0.3558, 0.0022], ["Se", 0.8455, 0.3555, 0.1174], ["W", 0.3458, 0.0223, 0.0604], ["Se", 0.0123, 0.6895, 0.0025], ["Se", 0.0119, 0.6883, 0.1179], ["W", 0.1793, 0.1894, 0.0607], ["Se", 0.8443, 0.855, 0.0031], ["Se", 0.8444, 0.8549, 0.118], ["W", 0.3453, 0.5224, 0.0598], ["Se", 0.0131, 0.1876, 0.0029], ["Se", 0.0104, 0.1886, 0.1177], ["W", 0.5121, 0.8556, 0.0599], ["Se", 0.1785, 0.522, 0.0022], ["Se", 0.1786, 0.5216, 0.1177], ["W", 0.5129, 0.3557, 0.0597], ["Se", 0.179, 0.0228, 0.0033], ["Se", 0.1789, 0.0219, 0.1183], ["W", 0.678, 0.6881, 0.0602], ["Se", 0.3451, 0.355, 0.0024], ["Se", 0.3481, 0.3576, 0.1173], ["W", 0.8446, 0.0218, 0.0602], ["Se", 0.5121, 0.6889, 0.0022], ["Se", 0.5115, 0.6887, 0.1177], ["W", 0.6788, 0.1886, 0.0597], ["Se", 0.345, 0.8555, 0.0025], ["Se", 0.3453, 0.855, 0.1178], ["W", 0.8457, 0.5225, 0.0599], ["Se", 0.5118, 0.1881, 0.0023], ["Se", 0.5129, 0.1894, 0.1176], ["W", 0.0117, 0.8552, 0.0605], ["Se", 0.6793, 0.5228, 0.0021], ["Se", 0.6789, 0.5218, 0.1177], ["W", 0.0122, 0.3553, 0.0599], ["Se", 0.6789, 0.0219, 0.0021], ["Se", 0.6781, 0.0222, 0.1177], ["Ta", 0.1176, 0.1211, 0.5638], ["O", 0.1481, 0.3974, 0.4246], ["O", 0.92, 0.6515, 0.8536], ["Ta", 0.0299, 0.9627, 0.7438], ["Ta", 0.3718, 0.083, 0.7144], ["O", 0.9785, 0.8681, 0.2511], ["Ta", 0.8527, 0.1614, 0.6213], ["Ta", 0.0897, 0.2176, 0.4521], ["O", 0.6643, 0.7666, 0.281], ["O", 0.912, 0.8486, 0.3428], ["Ta", 0.0256, 0.2276, 0.7205], ["O", 0.0337, 0.2931, 0.6582], ["Ta", 0.7113, 0.1818, 0.7632], ["O", 0.6351, 0.5963, 0.3487], ["O", 0.0377, 0.5285, 0.4909], ["O", 0.777, 0.1593, 0.8208], ["Ta", 0.372, 0.1023, 0.5936], ["O", 0.4964, 0.7897, 0.6789], ["O", 0.2781, 0.6385, 0.7481], ["O", 0.9942, 0.3227, 0.3464], ["O", 0.7752, 0.9902, 0.3348], ["O", 0.4043, 0.3485, 0.294], ["O", 0.7097, 0.7188, 0.8524], ["O", 0.7648, 0.2475, 0.4893], ["O", 0.4682, 0.258, 0.3625], ["O", 0.0745, 0.1017, 0.6974], ["O", 0.8173, 0.5538, 0.6568], ["O", 0.7945, 0.0369, 0.6722], ["O", 0.3574, 0.5769, 0.8339], ["O", 0.0672, 0.0874, 0.502], ["O", 0.342, 0.4695, 0.3666], ["O", 0.0801, 0.5486, 0.8177], ["O", 0.5709, 0.4934, 0.7013], ["O", 0.5158, 0.4397, 0.4306], ["O", 0.4173, 0.4649, 0.5154], ["Ta", 0.3488, 0.0671, 0.3818], ["O", 0.2014, 0.2954, 0.5881], ["O", 0.0011, 0.8094, 0.7046], ["O", 0.9143, 0.2103, 0.9032], ["O", 0.5779, 0.7271, 0.7587], ["O", 0.5813, 0.3158, 0.5016], ["O", 0.1683, 0.3767, 0.7449], ["O", 0.3498, 0.6622, 0.4688], ["O", 0.6925, 0.7272, 0.6649], ["O", 0.1516, 0.6078, 0.3929], ["O", 0.3041, 0.8832, 0.7046], ["O", 0.3315, 0.1946, 0.5399], ["O", 0.2328, 0.0817, 0.2721], ["Ga", 0.1734, 0.56, 0.4508], ["O", 0.9511, 0.0859, 0.5911], ["O", 0.5276, 0.4921, 0.8058], ["O", 0.535, 0.6569, 0.5874], ["O", 0.1931, 0.5993, 0.6503], ["O", 0.6646, 0.9895, 0.752], ["O", 0.9961, 0.878, 0.8029], ["O", 0.8218, 0.437, 0.5603], ["Ta", 0.4272, 0.3292, 0.4857], ["Ta", 0.6743, 0.8743, 0.7106], ["O", 0.2665, 0.2419, 0.4474], ["Ta", 0.268, 0.7843, 0.3563], ["O", 0.4714, 0.059, 0.5358], ["O", 0.3427, 0.4813, 0.6489], ["Ta", 0.0839, 0.939, 0.3059], ["Ta", 0.7351, 0.8098, 0.3428], ["O", 0.3903, 0.9569, 0.6152], ["O", 0.8737, 0.2602, 0.7325], ["O", 0.5583, 0.2364, 0.6019], ["Ta", 0.1739, 0.4673, 0.3511], ["O", 0.4381, 0.8024, 0.5502], ["Ta", 0.4866, 0.4361, 0.3669], ["O", 0.0006, 0.8599, 0.9136], ["O", 0.2496, 0.5384, 0.5601], ["O", 0.187, 0.0496, 0.3633], ["Ta", 0.5714, 0.1467, 0.4838], ["O", 0.0981, 0.3167, 0.8316], ["Ta", 0.3118, 0.7275, 0.6933], ["Ta", 0.726, 0.3959, 0.6142], ["O", 0.9737, 0.1014, 0.7744], ["Ta", 0.8165, 0.6787, 0.6995], ["Ta", 0.5325, 0.5606, 0.6406], ["O", 0.1388, 0.8135, 0.3186], ["O", 0.554, 0.8345, 0.8446], ["O", 0.4381, 0.1362, 0.4428], ["O", 0.9846, 0.3431, 0.5818], ["O", 0.7772, 0.5886, 0.7548], ["O", 0.826, 0.8568, 0.731], ["O", 0.9783, 0.1154, 0.406], ["O", 0.1815, 0.2463, 0.2084], ["Ta", 0.1797, 0.4414, 0.6135], ["Ta", 0.9012, 0.8037, 0.8573], ["O", 0.6994, 0.0664, 0.5848], ["Ta", 0.5866, 0.4241, 0.7597], ["O", 0.232, 0.6281, 0.3161], ["O", 0.5929, 0.4652, 0.6084], ["O", 0.5711, 0.9856, 0.4562], ["Ta", 0.4406, 0.6485, 0.5318], ["Ga", 0.9363, 0.1411, 0.346], ["O", 0.6823, 0.328, 0.7772], ["O", 0.789, 0.2884, 0.642], ["O", 0.1961, 0.386, 0.2934], ["Ta", 0.1924, 0.4942, 0.8004], ["O", 0.3513, 0.1451, 0.6578], ["O", 0.5863, 0.7438, 0.4905], ["Ta", 0.5476, 0.6769, 0.8195], ["O", 0.4343, 0.2534, 0.7468], ["O", 0.4247, 0.7821, 0.3838], ["O", 0.9144, 0.9928, 0.8617], ["O", 0.2151, 0.0213, 0.7523], ["O", 0.0477, 0.1154, 0.3046], ["Ta", 0.9329, 0.155, 0.8432], ["O", 0.6639, 0.8073, 0.4036], ["O", 0.2504, 0.8796, 0.408], ["O", 0.0099, 0.2774, 0.4979], ["Ta", 0.5263, 0.8094, 0.4382], ["Ta", 0.9253, 0.371, 0.5213], ["O", 0.5482, 0.1128, 0.7247], ["Ga", 0.5197, 0.9593, 0.5777], ["Ta", 0.2105, 0.2413, 0.2719], ["O", 0.1701, 0.0087, 0.5932], ["O", 0.4003, 0.9792, 0.339], ["H", 0.6527, 0.8324, 0.264], ["H", 0.1685, 0.1716, 0.1891], ["H", 0.4429, 0.2899, 0.2919], ["H", 0.8822, 0.813, 0.2471], ["H", 0.4862, 0.8481, 0.859], ["H", 0.927, 0.297, 0.9124], ["H", 0.9726, 0.6128, 0.8405], ["H", 0.0214, 0.9475, 0.9251]]}, "definitions": "The barrier for holes is the channel's valence edge less the insulator's, and that for electrons is the insulator's conduction edge less the channel's. By our own rule, the glass's valence edge passes over one filled level for every 20 anions, which in oxides usually puts it 0.2 to 0.7 eV under the highest, and with nitrogen can put it further. Its conduction edge passes over up to as many empty levels that are spread over fewer than ten atoms.", "run_times": ["r²SCAN and HSE06 on the channel in our DFT code, 2 runs (3 to 12 atoms): 24 to 45 s each on 16 vCPUs (AMD EPYC, Intel Xeon).", "melt, quench and vibrations of the glass with PET-MAD, 6 runs (102 atoms): 1,835 to 2,426 s each on 4 vCPUs (AMD EPYC).", "r²SCAN relaxation of the glass in our DFT code, 6 runs (102 atoms): 229 to 603 s each on 16 vCPUs (AMD EPYC).", "levels of the glass in our DFT code, once with HSE06 and twice with dielectric-dependent PBE0, 6 runs (102 atoms): 253 to 460 s each on 16 vCPUs (AMD EPYC, Intel Xeon).", "melt and quench of the film with PET-MAD, 16 runs (128 atoms): 971 to 2,256 s each on 4 vCPUs (AMD EPYC, Intel Xeon).", "relaxation of the sheet on the film with PET-MAD and D3, 16 runs (164 atoms): 318 to 765 s each on 4 vCPUs (AMD EPYC, Intel Xeon).", "r²SCAN+rVV10 relaxation of the stack in our DFT code, 16 runs (164 atoms): 89 to 148 s each on 16 vCPUs (AMD EPYC)."]}